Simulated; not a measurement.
{"series": "on α-cristobalite SiO₂(101) with 4.9 single silanols per nm²: first Si(nPr)Cl₃ binds at O–H and loses Cl as HCl; and in this step H₂O replaces the grafted group's L with OH, releasing HL", "what_changes": "which ligand L reacts", "about": "These values are gathered from the members' own records, and the series may have further members that aren't given here. A pair of members is compared in the methods that have both. The methods disagree on it if two put it in opposite orders, each by more than any stated margin, and it's otherwise too close to tell if one is within that margin. Signs are counted likewise. A percentage is null where the mean size is within the margin. Agreement between methods doesn't show that they're right.", "quantities": [{"quantity": "the barrier from the lowest earlier minimum on the surface to the saddle, in eV", "methods_and_checks": ["Plane-wave PAW DFT on slabs in the DFT code, with no zero-point terms. A learned potential proposed the structures, r²SCAN+rVV10 converged them, and any other method is a single point on those. This sort of step missed our check against measurements. Against 4 measured apparent activation energies, of silanes with silica's OH and of water with Al–CH₃, with zero-point terms added, r²SCAN+rVV10 was off by 0.27 eV on average (31% of their mean size), and too low in 2. On the same structures the error was 0.26 eV (30%) in HSE06-D3(BJ), 0.28 eV (33%) in rev-vdW-DF2, 0.48 eV (56%) in RPBE. Of 5 differences over 0.3 eV between those cases, r²SCAN+rVV10 had the right sign in 3, and was off by 0.45 eV (55%) on average. One reference was measured in supercritical CO₂, and one is our slope through two measured rates. No barrier of a metal precursor, or on a nitride, was checked. As a rough test of energies, one molecule's ligand exchanges in r²SCAN+rVV10 released this share of a whole cycle's measured heat, which includes the film's condensation: 72% for Al₂O₃. RPBE has no dispersion term, so can put a state that dispersion binds, as it does a large adsorbed molecule, far too high. The methods' agreement is therefore also counted without it. A value “on a cluster” is a hybrid's on the slab, corrected to the named method on a cluster that is cut from it, and so isn't independent of that hybrid's."], "members": [{"member": "Cl", "r²SCAN+rVV10": 0.78, "CCSD(T) on a cluster": 0.86, "HSE06-D3(BJ)": 0.83, "rev-vdW-DF2": 0.82, "RPBE": 0.95, "ωB97M-V": 0.76}, {"member": "nPr", "note": "Its own record lists a doubt.", "r²SCAN+rVV10": 2.21, "CCSD(T) on a cluster": 2.48, "HSE06-D3(BJ)": 2.33, "rev-vdW-DF2": 2.22, "RPBE": 2.52, "ωB97M-V": 2.38}], "agreement": {"margin": 0.03, "all methods but CCSD(T) on a cluster and RPBE": {"on_each_member's_sign": {"agree": 2, "disagree": 0}, "on_each_pair's_order": {"agree": 1, "disagree": 0}}, "all methods": {"on_each_member's_sign": {"agree": 2, "disagree": 0}, "on_each_pair's_order": {"agree": 1, "disagree": 0}}, "HSE06-D3(BJ) against r²SCAN+rVV10": {"on_each_member's_sign": {"agree": 2, "disagree": 0}, "on_each_pair's_order": {"agree": 1, "disagree": 0}, "mean_difference": 0.085, "mean_absolute_difference_as_percent_of_the_mean_size": 5.7, "mean_absolute_difference_in_changes_between_members_as_percent_of_their_mean_size": 4.9}, "rev-vdW-DF2 against r²SCAN+rVV10": {"on_each_member's_sign": {"agree": 2, "disagree": 0}, "on_each_pair's_order": {"agree": 1, "disagree": 0}, "mean_difference": 0.025, "mean_absolute_difference_as_percent_of_the_mean_size": 1.7, "mean_absolute_difference_in_changes_between_members_as_percent_of_their_mean_size": 2.1}, "ωB97M-V against r²SCAN+rVV10": {"on_each_member's_sign": {"agree": 2, "disagree": 0}, "on_each_pair's_order": {"agree": 1, "disagree": 0}, "mean_difference": 0.075, "mean_absolute_difference_as_percent_of_the_mean_size": 6.4, "mean_absolute_difference_in_changes_between_members_as_percent_of_their_mean_size": 13.3}, "CCSD(T) on a cluster against r²SCAN+rVV10": {"on_each_member's_sign": {"agree": 2, "disagree": 0}, "on_each_pair's_order": {"agree": 1, "disagree": 0}, "mean_difference": 0.175, "mean_absolute_difference_as_percent_of_the_mean_size": 11.7, "mean_absolute_difference_in_changes_between_members_as_percent_of_their_mean_size": 13.3}, "RPBE against r²SCAN+rVV10": {"on_each_member's_sign": {"agree": 2, "disagree": 0}, "on_each_pair's_order": {"agree": 1, "disagree": 0}, "mean_difference": 0.24, "mean_absolute_difference_as_percent_of_the_mean_size": 16.1, "mean_absolute_difference_in_changes_between_members_as_percent_of_their_mean_size": 9.8}}}, {"quantity": "the largest rise on the whole way from the reactants to the products, any desorption included, in eV", "methods_and_checks": ["Plane-wave PAW DFT on slabs in the DFT code, with no zero-point terms. A learned potential proposed the structures, r²SCAN+rVV10 converged them, and any other method is a single point on those. This sort of step missed our check against measurements. Against 4 measured apparent activation energies, of silanes with silica's OH and of water with Al–CH₃, with zero-point terms added, r²SCAN+rVV10 was off by 0.27 eV on average (31% of their mean size), and too low in 2. On the same structures the error was 0.26 eV (30%) in HSE06-D3(BJ), 0.28 eV (33%) in rev-vdW-DF2, 0.48 eV (56%) in RPBE. Of 5 differences over 0.3 eV between those cases, r²SCAN+rVV10 had the right sign in 3, and was off by 0.45 eV (55%) on average. One reference was measured in supercritical CO₂, and one is our slope through two measured rates. No barrier of a metal precursor, or on a nitride, was checked. As a rough test of energies, one molecule's ligand exchanges in r²SCAN+rVV10 released this share of a whole cycle's measured heat, which includes the film's condensation: 72% for Al₂O₃. RPBE has no dispersion term, so can put a state that dispersion binds, as it does a large adsorbed molecule, far too high. The methods' agreement is therefore also counted without it. A value “on a cluster” is a hybrid's on the slab, corrected to the named method on a cluster that is cut from it, and so isn't independent of that hybrid's."], "members": [{"member": "Cl", "r²SCAN+rVV10": 0.78, "CCSD(T) on a cluster": 0.86, "HSE06-D3(BJ)": 0.83, "rev-vdW-DF2": 0.82, "RPBE": 0.95, "ωB97M-V": 0.76}, {"member": "nPr", "note": "Its own record lists a doubt.", "r²SCAN+rVV10": 2.21, "CCSD(T) on a cluster": 2.48, "HSE06-D3(BJ)": 2.33, "rev-vdW-DF2": 2.22, "RPBE": 2.52, "ωB97M-V": 2.38}], "agreement": {"margin": 0.03, "all methods but CCSD(T) on a cluster and RPBE": {"on_each_member's_sign": {"agree": 2, "disagree": 0}, "on_each_pair's_order": {"agree": 1, "disagree": 0}}, "all methods": {"on_each_member's_sign": {"agree": 2, "disagree": 0}, "on_each_pair's_order": {"agree": 1, "disagree": 0}}, "HSE06-D3(BJ) against r²SCAN+rVV10": {"on_each_member's_sign": {"agree": 2, "disagree": 0}, "on_each_pair's_order": {"agree": 1, "disagree": 0}, "mean_difference": 0.085, "mean_absolute_difference_as_percent_of_the_mean_size": 5.7, "mean_absolute_difference_in_changes_between_members_as_percent_of_their_mean_size": 4.9}, "rev-vdW-DF2 against r²SCAN+rVV10": {"on_each_member's_sign": {"agree": 2, "disagree": 0}, "on_each_pair's_order": {"agree": 1, "disagree": 0}, "mean_difference": 0.025, "mean_absolute_difference_as_percent_of_the_mean_size": 1.7, "mean_absolute_difference_in_changes_between_members_as_percent_of_their_mean_size": 2.1}, "ωB97M-V against r²SCAN+rVV10": {"on_each_member's_sign": {"agree": 2, "disagree": 0}, "on_each_pair's_order": {"agree": 1, "disagree": 0}, "mean_difference": 0.075, "mean_absolute_difference_as_percent_of_the_mean_size": 6.4, "mean_absolute_difference_in_changes_between_members_as_percent_of_their_mean_size": 13.3}, "CCSD(T) on a cluster against r²SCAN+rVV10": {"on_each_member's_sign": {"agree": 2, "disagree": 0}, "on_each_pair's_order": {"agree": 1, "disagree": 0}, "mean_difference": 0.175, "mean_absolute_difference_as_percent_of_the_mean_size": 11.7, "mean_absolute_difference_in_changes_between_members_as_percent_of_their_mean_size": 13.3}, "RPBE against r²SCAN+rVV10": {"on_each_member's_sign": {"agree": 2, "disagree": 0}, "on_each_pair's_order": {"agree": 1, "disagree": 0}, "mean_difference": 0.24, "mean_absolute_difference_as_percent_of_the_mean_size": 16.1, "mean_absolute_difference_in_changes_between_members_as_percent_of_their_mean_size": 9.8}}}, {"quantity": "the saddle's energy from the gas, in eV", "methods_and_checks": ["Plane-wave PAW DFT on slabs in the DFT code, with no zero-point terms. A learned potential proposed the structures, r²SCAN+rVV10 converged them, and any other method is a single point on those. This sort of step missed our check against measurements. Against 4 measured apparent activation energies, of silanes with silica's OH and of water with Al–CH₃, with zero-point terms added, r²SCAN+rVV10 was off by 0.27 eV on average (31% of their mean size), and too low in 2. On the same structures the error was 0.26 eV (30%) in HSE06-D3(BJ), 0.28 eV (33%) in rev-vdW-DF2, 0.48 eV (56%) in RPBE. Of 5 differences over 0.3 eV between those cases, r²SCAN+rVV10 had the right sign in 3, and was off by 0.45 eV (55%) on average. One reference was measured in supercritical CO₂, and one is our slope through two measured rates. No barrier of a metal precursor, or on a nitride, was checked. As a rough test of energies, one molecule's ligand exchanges in r²SCAN+rVV10 released this share of a whole cycle's measured heat, which includes the film's condensation: 72% for Al₂O₃. RPBE has no dispersion term, so can put a state that dispersion binds, as it does a large adsorbed molecule, far too high. The methods' agreement is therefore also counted without it. A value “on a cluster” is a hybrid's on the slab, corrected to the named method on a cluster that is cut from it, and so isn't independent of that hybrid's."], "members": [{"member": "Cl", "r²SCAN+rVV10": 0.04, "CCSD(T) on a cluster": 0.19, "HSE06-D3(BJ)": 0.1, "rev-vdW-DF2": 0.12, "RPBE": 0.5, "ωB97M-V": 0.08}, {"member": "nPr", "note": "Its own record lists a doubt.", "r²SCAN+rVV10": 1.47, "CCSD(T) on a cluster": 1.82, "HSE06-D3(BJ)": 1.6, "rev-vdW-DF2": 1.52, "RPBE": 2.08, "ωB97M-V": 1.7}], "agreement": {"margin": 0.03, "all methods but CCSD(T) on a cluster and RPBE": {"on_each_member's_sign": {"agree": 2, "disagree": 0}, "on_each_pair's_order": {"agree": 1, "disagree": 0}}, "all methods": {"on_each_member's_sign": {"agree": 2, "disagree": 0}, "on_each_pair's_order": {"agree": 1, "disagree": 0}}, "HSE06-D3(BJ) against r²SCAN+rVV10": {"on_each_member's_sign": {"agree": 2, "disagree": 0}, "on_each_pair's_order": {"agree": 1, "disagree": 0}, "mean_difference": 0.095, "mean_absolute_difference_as_percent_of_the_mean_size": 12.6, "mean_absolute_difference_in_changes_between_members_as_percent_of_their_mean_size": 4.9}, "rev-vdW-DF2 against r²SCAN+rVV10": {"on_each_member's_sign": {"agree": 2, "disagree": 0}, "on_each_pair's_order": {"agree": 1, "disagree": 0}, "mean_difference": 0.065, "mean_absolute_difference_as_percent_of_the_mean_size": 8.6, "mean_absolute_difference_in_changes_between_members_as_percent_of_their_mean_size": 2.1}, "ωB97M-V against r²SCAN+rVV10": {"on_each_member's_sign": {"agree": 2, "disagree": 0}, "on_each_pair's_order": {"agree": 1, "disagree": 0}, "mean_difference": 0.135, "mean_absolute_difference_as_percent_of_the_mean_size": 17.9, "mean_absolute_difference_in_changes_between_members_as_percent_of_their_mean_size": 13.3}, "CCSD(T) on a cluster against r²SCAN+rVV10": {"on_each_member's_sign": {"agree": 2, "disagree": 0}, "on_each_pair's_order": {"agree": 1, "disagree": 0}, "mean_difference": 0.25, "mean_absolute_difference_as_percent_of_the_mean_size": 33.1, "mean_absolute_difference_in_changes_between_members_as_percent_of_their_mean_size": 14.0}, "RPBE against r²SCAN+rVV10": {"on_each_member's_sign": {"agree": 2, "disagree": 0}, "on_each_pair's_order": {"agree": 1, "disagree": 0}, "mean_difference": 0.535, "mean_absolute_difference_as_percent_of_the_mean_size": 70.9, "mean_absolute_difference_in_changes_between_members_as_percent_of_their_mean_size": 10.5}}}, {"quantity": "the adsorption energy, in eV", "methods_and_checks": ["Plane-wave PAW DFT on slabs in the DFT code, with no zero-point terms. A learned potential proposed the structures, r²SCAN+rVV10 converged them, and any other method is a single point on those. This sort of step missed our check against measurements. Against 4 measured apparent activation energies, of silanes with silica's OH and of water with Al–CH₃, with zero-point terms added, r²SCAN+rVV10 was off by 0.27 eV on average (31% of their mean size), and too low in 2. On the same structures the error was 0.26 eV (30%) in HSE06-D3(BJ), 0.28 eV (33%) in rev-vdW-DF2, 0.48 eV (56%) in RPBE. Of 5 differences over 0.3 eV between those cases, r²SCAN+rVV10 had the right sign in 3, and was off by 0.45 eV (55%) on average. One reference was measured in supercritical CO₂, and one is our slope through two measured rates. No barrier of a metal precursor, or on a nitride, was checked. As a rough test of energies, one molecule's ligand exchanges in r²SCAN+rVV10 released this share of a whole cycle's measured heat, which includes the film's condensation: 72% for Al₂O₃. RPBE has no dispersion term, so can put a state that dispersion binds, as it does a large adsorbed molecule, far too high. The methods' agreement is therefore also counted without it. A value “on a cluster” is a hybrid's on the slab, corrected to the named method on a cluster that is cut from it, and so isn't independent of that hybrid's."], "members": [{"member": "Cl", "r²SCAN+rVV10": -0.74, "CCSD(T) on a cluster": -0.67, "HSE06-D3(BJ)": -0.73, "rev-vdW-DF2": -0.7, "RPBE": -0.45, "ωB97M-V": -0.68}, {"member": "nPr", "note": "Its own record lists a doubt.", "r²SCAN+rVV10": -0.74, "CCSD(T) on a cluster": -0.67, "HSE06-D3(BJ)": -0.73, "rev-vdW-DF2": -0.7, "RPBE": -0.44, "ωB97M-V": -0.67}], "agreement": {"margin": 0.03, "all methods but CCSD(T) on a cluster and RPBE": {"on_each_member's_sign": {"agree": 2, "disagree": 0}, "on_each_pair's_order": {"agree": 0, "disagree": 0, "too_close_to_tell": 1}}, "all methods": {"on_each_member's_sign": {"agree": 2, "disagree": 0}, "on_each_pair's_order": {"agree": 0, "disagree": 0, "too_close_to_tell": 1}}, "HSE06-D3(BJ) against r²SCAN+rVV10": {"on_each_member's_sign": {"agree": 2, "disagree": 0}, "on_each_pair's_order": {"agree": 0, "disagree": 0, "too_close_to_tell": 1}, "mean_difference": 0.01, "mean_absolute_difference_as_percent_of_the_mean_size": 1.4, "mean_absolute_difference_in_changes_between_members_as_percent_of_their_mean_size": null}, "rev-vdW-DF2 against r²SCAN+rVV10": {"on_each_member's_sign": {"agree": 2, "disagree": 0}, "on_each_pair's_order": {"agree": 0, "disagree": 0, "too_close_to_tell": 1}, "mean_difference": 0.04, "mean_absolute_difference_as_percent_of_the_mean_size": 5.4, "mean_absolute_difference_in_changes_between_members_as_percent_of_their_mean_size": null}, "ωB97M-V against r²SCAN+rVV10": {"on_each_member's_sign": {"agree": 2, "disagree": 0}, "on_each_pair's_order": {"agree": 0, "disagree": 0, "too_close_to_tell": 1}, "mean_difference": 0.065, "mean_absolute_difference_as_percent_of_the_mean_size": 8.8, "mean_absolute_difference_in_changes_between_members_as_percent_of_their_mean_size": null}, "CCSD(T) on a cluster against r²SCAN+rVV10": {"on_each_member's_sign": {"agree": 2, "disagree": 0}, "on_each_pair's_order": {"agree": 0, "disagree": 0, "too_close_to_tell": 1}, "mean_difference": 0.07, "mean_absolute_difference_as_percent_of_the_mean_size": 9.5, "mean_absolute_difference_in_changes_between_members_as_percent_of_their_mean_size": null}, "RPBE against r²SCAN+rVV10": {"on_each_member's_sign": {"agree": 2, "disagree": 0}, "on_each_pair's_order": {"agree": 0, "disagree": 0, "too_close_to_tell": 1}, "mean_difference": 0.295, "mean_absolute_difference_as_percent_of_the_mean_size": 39.9, "mean_absolute_difference_in_changes_between_members_as_percent_of_their_mean_size": null}}}, {"quantity": "the reaction energy, in eV", "methods_and_checks": ["Plane-wave PAW DFT on slabs in the DFT code, with no zero-point terms. A learned potential proposed the structures, r²SCAN+rVV10 converged them, and any other method is a single point on those. This sort of step missed our check against measurements. Against 4 measured apparent activation energies, of silanes with silica's OH and of water with Al–CH₃, with zero-point terms added, r²SCAN+rVV10 was off by 0.27 eV on average (31% of their mean size), and too low in 2. On the same structures the error was 0.26 eV (30%) in HSE06-D3(BJ), 0.28 eV (33%) in rev-vdW-DF2, 0.48 eV (56%) in RPBE. Of 5 differences over 0.3 eV between those cases, r²SCAN+rVV10 had the right sign in 3, and was off by 0.45 eV (55%) on average. One reference was measured in supercritical CO₂, and one is our slope through two measured rates. No barrier of a metal precursor, or on a nitride, was checked. As a rough test of energies, one molecule's ligand exchanges in r²SCAN+rVV10 released this share of a whole cycle's measured heat, which includes the film's condensation: 72% for Al₂O₃. RPBE has no dispersion term, so can put a state that dispersion binds, as it does a large adsorbed molecule, far too high. The methods' agreement is therefore also counted without it. A value “on a cluster” is a hybrid's on the slab, corrected to the named method on a cluster that is cut from it, and so isn't independent of that hybrid's."], "members": [{"member": "Cl", "note": "In RPBE another of its products lies lower.", "r²SCAN+rVV10": -0.37, "HSE06-D3(BJ)": -0.27, "rev-vdW-DF2": -0.33, "RPBE": -0.22, "ωB97M-V": -0.36}, {"member": "nPr", "note": "Its own record lists a doubt.", "r²SCAN+rVV10": -1.19, "HSE06-D3(BJ)": -1.04, "rev-vdW-DF2": -1.08, "RPBE": -1.38, "ωB97M-V": -1.1}], "agreement": {"margin": 0.03, "all methods but RPBE": {"on_each_member's_sign": {"agree": 2, "disagree": 0}, "on_each_pair's_order": {"agree": 1, "disagree": 0}}, "all methods": {"on_each_member's_sign": {"agree": 2, "disagree": 0}, "on_each_pair's_order": {"agree": 1, "disagree": 0}}, "HSE06-D3(BJ) against r²SCAN+rVV10": {"on_each_member's_sign": {"agree": 2, "disagree": 0}, "on_each_pair's_order": {"agree": 1, "disagree": 0}, "mean_difference": 0.125, "mean_absolute_difference_as_percent_of_the_mean_size": 16.0, "mean_absolute_difference_in_changes_between_members_as_percent_of_their_mean_size": 6.1}, "rev-vdW-DF2 against r²SCAN+rVV10": {"on_each_member's_sign": {"agree": 2, "disagree": 0}, "on_each_pair's_order": {"agree": 1, "disagree": 0}, "mean_difference": 0.075, "mean_absolute_difference_as_percent_of_the_mean_size": 9.6, "mean_absolute_difference_in_changes_between_members_as_percent_of_their_mean_size": 8.5}, "ωB97M-V against r²SCAN+rVV10": {"on_each_member's_sign": {"agree": 2, "disagree": 0}, "on_each_pair's_order": {"agree": 1, "disagree": 0}, "mean_difference": 0.05, "mean_absolute_difference_as_percent_of_the_mean_size": 6.4, "mean_absolute_difference_in_changes_between_members_as_percent_of_their_mean_size": 9.8}, "RPBE against r²SCAN+rVV10": {"on_each_member's_sign": {"agree": 2, "disagree": 0}, "on_each_pair's_order": {"agree": 1, "disagree": 0}, "mean_difference": -0.02, "mean_absolute_difference_as_percent_of_the_mean_size": 21.8, "mean_absolute_difference_in_changes_between_members_as_percent_of_their_mean_size": 41.5}}}]}